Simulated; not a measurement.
{"formula": "Rb3LaBr6", "space_group": "P2_1/c", "property": "effective masses", "method": {"name": "r²SCAN+rVV10 without spin–orbit coupling or phonons, as the bare bands' conductivity masses, averaged over each edge's carriers at 300 K", "program": "The DFT code and BoltzTraP2 26.3.1"}, "notes": ["A carrier's mass is the harmonic mean over directions.", "The distance to the next band is the least at one k-point, among the states within 0.1 eV of the edge.", "A density-of-states mass gives the effective density of states at 300 K, and can lie under the conductivity mass where a band isn't parabolic.", "Spin–orbit coupling splits a degenerate valence top, and can make the holes' density-of-states mass lighter.", "Values are capped at 50 mₑ. A heavier mass is only rough, and the interpolation's noise can make it far too light.", "Coordinates of k are in the reciprocal axes of the conventional cell.", "The remaining notes are on the crystal's structure and ground state.", "The gap of a halide in r²SCAN+rVV10 is typically 25 to 35% too narrow, by our tests."], "caution": "Some of these results are doubtful; see the notes after them.", "values": {"electron_mass_mₑ": "over 50", "electron_masses_by_direction_mₑ": {"at 2° from a": "over 50", "at 2° from the normal to the ab plane": "over 50", "along b": "over 50"}, "electron_density_of_states_mass_mₑ": 36, "effective_density_of_conduction_states_at_300_K_per_cm3": 5.5e+21, "conduction_bottom_at": "zone-boundary point k = (0.5, 0.5, 0)", "distance_to_the_next_conduction_band_eV": 0.0, "hole_mass_mₑ": 11, "hole_masses_by_direction_mₑ": {"at 4° from the normal to the ab plane": 5.4, "along b": 22, "at 4° from a": 24}, "hole_density_of_states_mass_mₑ": 15, "effective_density_of_valence_states_at_300_K_per_cm3": 1.4e+21, "valence_top_at": "zone-boundary point k = (0, 0.5, 0.5)", "distance_to_the_next_valence_band_eV": 0.0}, "structure": {"cell": {"a": 7.918, "b": 8.779, "c": 13.469, "beta": 122.23}, "sites": [["Rb", "2a", 0, 0, 0], ["Rb", "4e", 0.2041, 0.0892, 0.7427], ["La", "2d", 0.5, 0, 0.5], ["Br", "4e", 0.1411, 0.1704, 0.4452], ["Br", "4e", 0.2636, 0.7163, 0.4212], ["Br", "4e", 0.4086, 0.0632, 0.2626]], "relaxed_in": "r²SCAN+rVV10", "starting_structure": "a calculated one from the Alexandria database"}, "ground_state": {"method": "r²SCAN+rVV10", "program": "dft", "energy_above_hull_meV_per_atom": 47, "magnetic_order": "none"}, "notes_on_the_results": {"notes": ["The conduction band comes within 0.02 eV of its bottom at the zone-boundary point k = (0.5, 0, 0) too.", "Electrons, whose edge lies at the zone-boundary point k = (0.5, 0.5, 0): 900 mₑ at 2° from a, 3500 at 2° from the normal to the ab plane and 4100 along b, with a harmonic mean of 1800. Their band comes within 0.02 eV of that edge at the zone-boundary point k = (0.5, 0, 0), where the gap counts as direct. Their density-of-states mass, with all bands and valleys, is 36.3 mₑ. Two bands meet at the edge, to within 5 meV.", "The valence band comes within 0.02 eV of its top at the zone-boundary point k = (0.5, 0, 0) too.", "Two bands meet at the valence top, to within 5 meV.", "HSE06 puts the conduction bottom at Γ, so the electrons' masses may differ from these.", "The remaining notes are on the crystal's structure and ground state.", "Another structure of this formula, one from the Materials Project in space group P2_1/c too but with its atoms arranged differently, lies 11 meV per atom below the crystal."], "on_the_method": {"known_error": "We have no test on bands as narrow as its electrons' and holes', whose masses depend strongly on the functional, and whose real carriers often hop as small polarons."}}, "run_times": {"this_property": ["r²SCAN+rVV10 single point with band energies, 5 runs (20 atoms, 12 k-points): from 11 s (bands at 25 k-points) to 68 s (bands at 320 k-points) on 16 vCPUs (Intel Xeon), summing to 3.3 min.", "r²SCAN+rVV10 single point with band energies (20 atoms, 12 k-points, bands at 1 k-point): 19 s on 4 vCPUs (Intel Xeon).", "BoltzTraP2, band interpolation and Boltzmann transport (20 atoms, 29 bands, 237 irreducible k-points): 6 s on 4 vCPUs (Intel Xeon).", "Together these used 54 vCPU-minutes."]}}